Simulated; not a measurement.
{"formula": "Ba3SiS5", "space_group": "Pnma", "property": "Seebeck coefficient against doping and temperature", "of": {"carriers": "holes"}, "method": {"name": "Boltzmann equation at a constant relaxation time, on HSE06's bands with spin–orbit coupling, as our own script fitted them to its levels and r²SCAN's", "program": "The DFT code and BoltzTraP2 26.3.1", "known_error": "In our only tests with gaps over 1 eV in r²SCAN, on three oxides and TiCoSb, whose gaps reach 2.2 eV, it fell short of all 14 measured coefficients, typically by a third. Our checks add no k-points between the lines that a note describes, so a value can occasionally be off by several times what they show, above all where many bands cross near an edge, as in a supercell."}, "notes": ["Each mass is that of one parabolic band with as many holes and the same conductivity or Seebeck coefficient.", "The values without an axis are for grains of all orientations side by side.", "While one sign of carrier conducts, the coefficient depends on how the relaxation time changes with energy, and not on its length. The second set of values has scattering in proportion to the density of states, which in doped crystals missed measurements by more, nearly always falling short, and sometimes had the wrong sign.", "Doping only moves the Fermi level in the static crystal's bands, which is crude at 10²¹ per cm³. Phonon drag and polarons are left out, and whether the crystal can be so doped or so heated isn't calculated.", "The remaining notes are on the crystal's structure and ground state.", "The gap in r²SCAN+rVV10 is typically 20 to 30% too narrow, by our tests."], "caution": "Some of these results are doubtful; see the notes after them.", "values": {"net_doping_per_cm3": [1e+18, 1e+19, 1e+20, 1e+21], "seebeck_coefficient_microvolt_per_K": {"300 K": [680, 483, 294, 124], "600 K": [761, 562, 364, 169], "900 K": [792, 594, 395, 197]}, "seebeck_coefficient_with_scattering_by_density_of_states_microvolt_per_K": {"300 K": [543, 346, 164, 75], "600 K": [694, 496, 302, 141], "900 K": [756, 558, 361, 176]}, "seebeck_coefficient_by_axis_microvolt_per_K": {"a": {"300 K": [686, 488, 296, 115], "600 K": [750, 551, 353, 154], "900 K": [776, 577, 379, 178]}, "b": {"300 K": [692, 495, 307, 142], "600 K": [783, 584, 387, 193], "900 K": [817, 618, 420, 222]}, "c": {"300 K": [657, 460, 276, 127], "600 K": [762, 564, 367, 177], "900 K": [798, 600, 401, 204]}}, "conductivity_over_relaxation_time_1e18_per_ohm_m_s": {"300 K": [0.0085, 0.084, 0.8, 6.3], "600 K": [0.0056, 0.056, 0.55, 4.9], "900 K": [0.0045, 0.045, 0.45, 4.1]}, "conductivity_over_relaxation_time_by_axis_1e18_per_ohm_m_s": {"a": {"300 K": [0.014, 0.14, 1.4, 11], "600 K": [0.0092, 0.091, 0.9, 7.8], "900 K": [0.0069, 0.069, 0.68, 6.1]}, "b": {"300 K": [0.0054, 0.054, 0.51, 4.3], "600 K": [0.0042, 0.042, 0.41, 3.9], "900 K": [0.0037, 0.037, 0.37, 3.6]}, "c": {"300 K": [0.0058, 0.057, 0.52, 3.7], "600 K": [0.0036, 0.036, 0.35, 3.1], "900 K": [0.0029, 0.029, 0.29, 2.7]}}, "fermi_level_below_the_valence_band_top_eV": {"300 K": [-0.13, -0.07, -0.01, 0.07], "600 K": [-0.34, -0.22, -0.1, 0.04], "900 K": [-0.56, -0.38, -0.2, 0.0]}, "conductivity_mass_in_electron_masses": {"300 K": [3.3, 3.4, 3.5, 4.5], "600 K": [5.0, 5.0, 5.1, 5.7], "900 K": [6.2, 6.2, 6.3, 6.9]}, "seebeck_mass_in_electron_masses": {"300 K": [4.3, 4.3, 4.5, 4.7], "600 K": [4.0, 4.0, 3.9, 3.6], "900 K": [3.4, 3.4, 3.3, 3.1]}, "highest_power_factor_over_relaxation_time_1e10_W_per_m_K2_s": {"300 K": 11, "600 K": 14, "900 K": 16}, "doping_at_that_power_factor_per_cm3": {"300 K": 6e+20, "600 K": 8e+20, "900 K": 1e+21}, "seebeck_coefficient_at_that_power_factor_microvolt_per_K": {"300 K": 166, "600 K": 189, "900 K": 197}, "gap_of_these_bands_eV": 3.79}, "structure": {"cell": {"a": 11.941, "b": 9.478, "c": 8.545}, "sites": [["Ba", "4c", 0.0225, 0.25, 0.1128], ["Ba", "8d", 0.1815, 0.0193, 0.5763], ["Si", "4c", 0.4024, 0.25, 0.8062], ["S", "4c", 0.2266, 0.25, 0.8497], ["S", "4c", 0.2664, 0.25, 0.3178], ["S", "4c", 0.4946, 0.25, 0.0161], ["S", "8d", 0.0554, 0.5644, 0.1851]], "relaxed_in": "r²SCAN+rVV10", "starting_structure": "a measured one from the Crystallography Open Database"}, "ground_state": {"method": "r²SCAN+rVV10", "program": "dft", "energy_above_hull_meV_per_atom": 0, "magnetic_order": "none"}, "notes_on_the_results": {"notes": ["The bands are r²SCAN's, corrected by a fit to HSE06's own levels at 34 k-points. Near the edges the fit misses a point that is left out of it by about 4 meV, on average.", "The bands have a gap of 3.79 eV, against a gap of 3.24 eV in r²SCAN with spin–orbit coupling.", "Within 0.3 eV of their top, the valence bands have maxima at Γ (one valley), at Γ (one valley, 0.05 eV lower), at the zone-boundary point k = (0, 0.5, 0.5) (one valley, 0.06 eV lower), at Γ (one valley, 0.08 eV lower) and further off at other points. Here k is in the reciprocal axes of the conventional cell. Valleys with a barrier of under 15 meV between them count as one. Where two bands cross, the interpolation can make the crossing look like a valley.", "The sums count the calculated bands' states within 1.2 eV of the band edges, with BoltzTraP2's limit on the Fermi function's argument (fd._FD_XMAX) set to 60. For the second set, our script finds the mean squared velocity at each energy in bins of 0.005 meV, on up to eight randomly shifted k-meshes.", "BoltzTraP2 interpolated the bands from 168 k-points that symmetry leaves distinct, and misses further points near the edges by about 3 meV. The crystal's lattice planes lie up to 11.9 Å apart, so each k-point near a band edge was put on a line of 12 across the zone, at right angles to those planes. As a check, the sums were repeated with lines of half as many, and with a Fourier series that is smoother from one line to the next, each time with other random shifts. That changes the given tables of Seebeck coefficients and conductivities by 2% or less, with a coefficient's size taken as at least 86 μV/K and at most 500.", "The highest power factor is sought among the dopings of 10¹⁷ to 10²¹ per cm³ that give the coefficient the carriers' own sign, and leave the Fermi level within 0.5 eV of the gap. At 900 K it is still rising at one of those limits."]}, "run_times": {"this_property": ["r²SCAN single point (36 atoms, 12 k-points): 18 s on 4 vCPUs (AMD EPYC).", "r²SCAN single point (36 atoms, 54 k-points): 14 s on 16 vCPUs (AMD EPYC).", "r²SCAN single point with band energies, 2 runs (36 atoms, 12 k-points): 11 s (bands at 4 k-points) and 34 s (bands at 47 k-points) on 16 vCPUs (AMD EPYC).", "r²SCAN+SOC single point with band energies, 5 runs (36 atoms, 12 k-points): from 18 s (bands at 4 k-points) to 3.6 min (bands at 37 k-points) on 16 vCPUs, summing to 9.9 min.", "Gaussian-process model of a hybrid's correction to the bands, 3 runs: 1 s each on 4 vCPUs (AMD EPYC), summing to 3 s.", "HSE06+SOC single point with band energies, 5 runs (36 atoms, 4 k-points, bands at 6 k-points, light settings): 3.3 to 6.2 min each on 32 vCPUs (Intel Xeon), summing to 22 min.", "r²SCAN+SOC single point with band energies, 2 runs (36 atoms, 12 k-points, bands at 54 k-points): 5.4 to 17 min each on 16 vCPUs (Intel Xeon).", "BoltzTraP2, band interpolation and Boltzmann transport, 3 runs (36 atoms, 34 bands): from 14 s (88 irreducible k-points) to 24 s (168 irreducible k-points) on 4 vCPUs (AMD EPYC), summing to 58 s.", "BoltzTraP2, band interpolation and search for valleys (36 atoms, 34 bands, 66 irreducible k-points): 2 s on 4 vCPUs (AMD EPYC).", "Together these used 21 vCPU-hours."]}}